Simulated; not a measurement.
{"formula": "VCo", "space_group": "Pm-3m", "property": "optical response and colour of a metal", "method": {"name": "r²SCAN", "program": "dft", "known_error": "In our tests on 21 metals, its reflectance near 633 nm missed the measured one by 4 percentage points in the median, but by 19 to 28 in copper, TiN and AuAl₂, and in an earlier test by 38 in VN."}, "notes": ["The spectrum is that of independent particles, without local fields or spin–orbit coupling. The free electrons' damping isn't calculated, but taken as 0.1 eV. The transitions between bands are smeared by 0.1 eV, and their lifetimes, which would smooth peaks and dips, are left out.", "A reflectance is a flat surface's at normal incidence, and the colour is that of its mirror reflection in daylight. They and ε are means over polarisations. The film is free-standing and has that mean ε, and the sunlight is AM1.5G. The sphere is far smaller than the wavelength, and a value for a range is a mean over photon energy.", "These are the figures of the magnetic order that is given, and can change much with that order. The plasma energy and colour can be far off if the moments are false.", "The lowest plasmon is taken as the first energy at which ε₁ rises through zero with an ε₂ under 2, or under 5 if that zero is sharp. The strongest peak of energy loss can lie far higher. Over 8 eV ε₁ often grazes zero, so the plasmon can be many eV wide, and another zero could have counted. Its energy hasn't been tested against measurement.", "The remaining notes are on the crystal's structure and ground state.", "r²SCAN can give a metal moments that are too large, or that the real one lacks, and can choose the wrong order."], "structure": {"cell": {"a": 2.889}, "sites": [["V", "1a", 0, 0, 0], ["Co", "1b", 0.5, 0.5, 0.5]], "relaxed_in": "r²SCAN", "starting_structure": "a calculated one from the Materials Project"}, "values": {"unscreened_plasma_energy_of_free_electrons_eV": 3.53, "lowest_plasmon_eV": 16.42, "interband_onset_eV": null, "reflectance_percent": {"450 nm": 57, "550 nm": 56, "633 nm": 56, "650 nm": 56}, "permittivity_at_633_nm": {"ε1": 20, "ε2": 31}, "interband_ε2": {"0.5 eV": 56, "0.75 eV": 29, "1 eV": 22, "1.25 eV": 15, "1.5 eV": 17, "2 eV": 32, "3 eV": 35, "5 eV": 8.7}, "colour_CIELAB": {"L*": 80, "a*": 2, "b*": -1, "C*": 2}, "sunlight_absorbed_by_an_opaque_piece_percent": 45, "daylight_through_a_10_nm_film_percent": 13, "absorption_of_a_small_sphere_in_water_um2_per_um3": {"400 to 700 nm": 7.0, "700 to 1350 nm": 3.9}, "mean_interband_ε2_from_800_to_2500_nm": 24}, "ground_state": {"method": "r²SCAN", "program": "dft", "energy_above_hull_meV_per_atom": 0, "magnetic_order": "ferromagnetic"}, "notes_on_the_results": {"notes": ["The mean ε₁ first rises through zero at 0.92 eV, but with an ε₂ of 25 that is too damped to count as a plasmon. The lowest zero that is sharp, or has little loss, is the plasmon at 16.42 eV.", "Up to 8 eV, the mean ε₂ of the transitions between bands has a local peak of 35 at 2.9 eV. It is already over 1 at 0.3 eV, the lowest energy that is looked at, so no onset is given. A clear window, in which it stays under 1 just above the plasmon, is looked for only where the plasmon lies under 5 eV.", "Between 0.5 and 5 eV, a small sphere of it in water absorbs with its most prominent peak at 1.16 eV, where its cross-section for each volume is 5.1 μm² per μm³ and ε is 7.2 + 18i. By 5 eV that cross-section has risen further, to 46. The sphere's plasmon needs ε₁ near −3.5 and a small ε₂."]}, "run_times": {"this_property": ["r²SCAN single point with independent-particle optics (2 atoms, 8,192 k-points, 19 empty bands, spin-polarised): 2.5 min on 4 vCPUs (AMD EPYC)."]}}